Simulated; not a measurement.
{"formula": "K5InO4", "space_group": "Pmmn", "property": "band gap", "method": {"name": "HSE06, without phonons or spin–orbit coupling, but for the values that name the coupling", "program": "dft", "known_error": "In our tests on 31 oxides and halides of Zn, Cd, Ga, In, Ge, Sn or Sb, HSE06's gap was nearly always narrower than the measured one, by 0.55 eV on average."}, "notes": ["Coordinates of k are in the reciprocal axes of the conventional cell."], "caution": "The crystal's structure or ground state is in some doubt; see the notes after the results.", "values": {"band_gap_eV": 3.24, "gap_type": "indirect", "valence_top_at": "zone-boundary point k = (0.5, 0.5, 0)", "conduction_bottom_at": "Γ", "least_direct_gap_eV": 3.32, "least_direct_gap_at": "Γ", "band_gap_with_spin_orbit_eV": 3.24}, "structure": {"origin_choice": 2, "cell": {"a": 8.092, "b": 8.352, "c": 6.226}, "sites": [["K", "2a", 0.25, 0.25, 0.1678], ["K", "8g", 0.0127, 0.5588, 0.2599], ["In", "2b", 0.25, 0.75, 0.7865], ["O", "4e", 0.25, 0.5362, 0.9657], ["O", "4f", 0.5298, 0.25, 0.3905]], "relaxed_in": "r²SCAN", "starting_structure": "a calculated one from the Alexandria database"}, "ground_state": {"method": "r²SCAN", "program": "dft", "energy_above_hull_meV_per_atom": 13, "band_gap_eV": 2.3, "magnetic_order": "none"}, "notes_on_the_results": {"notes": ["Spin–orbit coupling doesn't change the gap in r²SCAN on this structure, and so is taken not to change HSE06's.", "The remaining notes are on the crystal's structure and ground state.", "The crystal lies 13 meV per atom above another structure of this formula, one from the Materials Project in space group P-1."]}, "run_times": {"this_property": ["HSE06 single point with band energies (20 atoms, 36 k-points, bands at 7 k-points): 52 s on 16 vCPUs (Intel Xeon).", "r²SCAN+SOC single point with band energies (20 atoms, 24 k-points, with a search for the band edges over many further k-points): 26 s on 16 vCPUs (Intel Xeon).", "Together these used 21 vCPU-minutes.", "Of these, the runs added for a study of the band edges with spin–orbit coupling (methods run: r²SCAN+SOC) used 6.9 vCPU-minutes.", "A calculation may also rest on runs that weren't added for it."]}}